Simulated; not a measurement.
{"formula": "SrGa12O19", "space_group": "P6_3/mmc", "property": "vacancy", "of": {"defect": "Ga vacancy", "site": ["Ga", "12k", 0.1681, 0.3362, 0.1095], "charge": 0}, "method": {"name": "r²SCAN supercell, relaxed in a fixed cell", "program": "dft", "known_error": "In 25 pure metals the vacancy's energy was 0.3 eV from the measured one on average and up to 1.1 eV off, and five vacancies other than O's in compounds with a gap were 0.2 to 1.1 eV too low; no alloy or metallic compound was checked, and of magnetic compounds only two oxides, whose O vacancies were 0.3 and 0.9 eV too high."}, "notes": ["Those differ slightly, which adds to the error of any difference between the runs, and can by itself fail a check.", "It is in a supercell of 192 atoms that repeats every 10.0 Å.", "In the compound the chemical potential of Ga is at most its element's, and wherever it is lower, the vacancy costs less by as much.", "Only the neutral defect was calculated, though in a crystal with a gap a charged one may cost less.", "An element's sites are numbered in the order in which the structure lists them.", "The remaining notes are on the crystal's structure and ground state.", "The gap in r²SCAN is typically 20 to 30% too narrow, by our tests."], "caution": "Some of these results are doubtful; see the notes after them.", "values": {"formation_energy_with_its_atom_put_in_its_element_eV": 8.19, "the_same_with_no_atom_moved_eV": 10.26, "element_as": "α-Ga (space group Cmce)", "change_of_net_moment_muB": 1.0}, "structure": {"cell": {"a": 5.799, "c": 22.778}, "sites": [["Sr", "2c", "1/3", "2/3", 0.25], ["Ga", "2a", 0, 0, 0], ["Ga", "2b", 0, 0, 0.25], ["Ga", "4f", "1/3", "2/3", 0.5273], ["Ga", "4f", "1/3", "2/3", 0.69], ["Ga", "12k", 0.1681, 0.3362, 0.1095], ["O", "4e", 0, 0, 0.1501], ["O", "4f", "1/3", "2/3", 0.0553], ["O", "6h", 0.8177, 0.6354, 0.25], ["O", "12k", 0.1554, 0.3108, 0.5526], ["O", "12k", 0.4955, 0.991, 0.1502]], "relaxed_in": "r²SCAN", "starting_structure": "a calculated one from the Materials Cloud three-dimensional crystals database, as copied in the data set Massive Atomic Diversity"}, "ground_state": {"method": "r²SCAN", "program": "dft", "energy_above_hull_meV_per_atom": 0, "magnetic_order": "none"}, "notes_on_the_results": {"notes": ["Of the sites that DFT relaxed, the cheapest is Ga5.", "Relaxing moves the nearest atoms: 6 O by between 0.45 Å inwards and 0.34 Å outwards. The distances that shorten by 0.4 Å or more, to under 3.6 Å, are 1 Ga–O from 2.27 to 1.87 Å, 1 O–O from 2.82 to 1.33 Å and 2 Ga–O from 3.42 to 2.82 Å.", "The crystal's gap in r²SCAN is 2.90 eV, and the vacancy leaves 1.0 empty states in it, about 1.3 eV above the valence band.", "Many real oxides, nitrides and halides trap a hole on one or two anions beside a cation's vacancy, and a functional without exact exchange tends to spread it. So such a vacancy's empty levels may lie much deeper in the gap, and nothing here shows that it is a shallow acceptor.", "The vacancy is set against the supercell relaxed without it, which lies 0.03 eV under the undistorted crystal. A learned potential (PET-OMat) gave DFT its first guesses. It also pushed the atoms around this vacancy to look for other minima, and the lowest that it reached in that way led DFT to the form that counts. Such a search can miss a still lower one. Nine further starting structures for DFT, on three of the sites, had a new bond between two of the vacancy's anions. Those gave no clearly lower form. Also relaxed: Ga5 from its first guess, 0.58 eV higher (its largest move is Ga's 0.29 Å); Ga1 from its first guess, 0.81 eV higher (its largest move is Ga's 0.36 Å); Ga3 from its first guess, 0.92 eV higher (its largest move is Ga's 0.24 Å); Ga3 from a starting structure with bonded anions, 1.12 eV higher; Ga1 from a starting structure with bonded anions, 1.43 eV higher; Ga5 from a starting structure with bonded anions, 1.57 eV higher; Ga3 from a starting structure with bonded anions, 1.85 eV higher; Ga5 from a starting structure with bonded anions, 2.11 eV higher. Further sites were relaxed only with that potential, which puts Ga4 higher, though it can misrank them, but can't rule out Ga2."]}, "run_times": {"this_property": ["Choice of a supercell: 1 s on 16 vCPUs (AMD EPYC).", "The learned potential PET-OMat, relaxations of a supercell with a vacancy (191 atoms, 5 defect positions): 4.3 min on 16 vCPUs (AMD EPYC).", "r²SCAN relaxation in a fixed cell, 29 runs (4 k-points): from 68 s (191 atoms, 6 steps) to 15 min (191 atoms, spin-polarised, 23 steps) on 16 vCPUs (AMD EPYC), summing to 1.9 h.", "r²SCAN single point, 32 runs: from 21 s (64 atoms, 54 k-points) to 8.7 min (191 atoms, 18 k-points, spin-polarised) on 16 vCPUs (AMD EPYC), summing to 65 min.", "r²SCAN single point (64 atoms, 12 k-points): 23 s on 4 vCPUs (AMD EPYC).", "r²SCAN single point, 2 runs (191 atoms, 4 k-points, spin-polarised): 8.5 to 8.6 min each on 16 vCPUs (AMD EPYC).", "Together these used 54 vCPU-hours.", "Its runs, timed or not, include those on the perfect crystal, but not any shared ones behind its element's energy."]}}